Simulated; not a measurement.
{"material": "amorphous Ti₅₅La₂₇Nb₁₈", "nominal_atomic_percent": {"La": 27.0, "Nb": 18.0, "Ti": 55.0}, "how_its_cells_were_made": "The learned potential PET-MAD-S 1.6 cooled 6 melts of about 100 atoms (starting temperature 1400 to 1600 K) at 11 to 13 K/ps, with its pressure corrected to DFT's, to 45% of their starting temperature, and then to 300 K in a few ps. VASP, in r²SCAN at one k-point, without spin, then relaxed each glass's atoms and volume at 0 K. So fast a quench leaves more disorder than a real glass has, and the composition may really crystallise or unmix.", "caution": "Some of these results are doubtful; see the notes after them.", "cell": "Number 5 of 6. One cell's values scatter about the glass's.", "atoms_in_the_cell": {"La": 26, "Nb": 18, "Ti": 54}, "structure": {"method": "A learned potential's quench, relaxed in r²SCAN by VASP.", "cubic_cell_side_angstrom": 13.053, "positions_angstrom": {"La": [[12.76, 4.85, 8.73], [2.81, 8.47, 4.95], [9.94, 6.36, 8.91], [10.7, 9.8, 0.76], [1.97, 6.49, 10.37], [12.63, 9.36, 3.9], [9.23, 8.65, 3.74], [2.38, 10.6, 10.96], [1.27, 11.47, 5.79], [9.5, 9.38, 6.95], [12.34, 6.19, 5.69], [0.34, 12.04, 0.91], [3.28, 11.85, 2.76], [5.59, 8.45, 10.6], [0.7, 12.93, 8.84], [12.11, 7.41, 12.08], [0.72, 2.66, 6.7], [1.8, 8.83, 1.26], [0.34, 1.2, 3.77], [0.26, 8.77, 8.1], [3.9, 8.45, 7.85], [8.77, 8.92, 11.0], [11.65, 10.72, 10.43], [10.94, 12.71, 6.99], [10.32, 12.04, 3.67], [4.93, 10.58, 0.37]], "Nb": [[2.51, 3.84, 12.35], [3.42, 1.67, 1.23], [2.71, 3.97, 2.18], [2.58, 4.55, 4.79], [9.86, 5.48, 3.73], [5.57, 7.34, 0.59], [4.9, 5.38, 8.35], [2.55, 5.6, 7.11], [8.35, 6.15, 5.8], [6.63, 10.52, 3.6], [9.21, 6.81, 1.15], [5.4, 11.8, 10.1], [3.13, 6.38, 0.28], [3.4, 0.75, 6.72], [1.34, 6.51, 3.03], [12.18, 0.68, 11.75], [4.87, 5.29, 11.22], [3.65, 11.54, 8.01]], "Ti": [[3.75, 0.9, 9.51], [5.21, 4.58, 0.8], [4.19, 6.19, 2.99], [5.8, 2.74, 8.94], [2.52, 0.73, 12.06], [4.34, 3.28, 6.59], [6.11, 2.27, 1.64], [7.46, 6.13, 12.32], [7.21, 3.93, 7.01], [4.91, 11.72, 5.45], [3.07, 3.58, 9.19], [7.25, 5.13, 9.68], [0.57, 5.18, 0.62], [9.05, 3.18, 9.75], [0.61, 2.33, 0.7], [8.51, 1.42, 8.01], [6.15, 1.7, 5.4], [7.0, 6.39, 2.9], [6.14, 0.09, 3.29], [12.25, 3.71, 11.71], [7.11, 0.95, 10.4], [7.54, 9.09, 1.05], [9.78, 4.95, 12.01], [8.85, 1.48, 5.43], [7.21, 3.48, 11.97], [7.67, 12.02, 5.68], [5.05, 8.67, 2.77], [13.01, 4.26, 3.22], [6.27, 10.36, 7.5], [5.36, 5.84, 5.6], [4.73, 2.53, 11.58], [11.49, 2.16, 9.41], [7.96, 3.77, 4.32], [8.61, 1.55, 2.66], [10.0, 3.71, 6.65], [7.48, 11.64, 11.85], [11.76, 6.61, 2.26], [10.64, 2.82, 3.92], [8.06, 11.79, 8.85], [6.32, 8.48, 5.28], [8.33, 4.08, 1.33], [9.78, 0.28, 10.25], [7.83, 1.05, 0.04], [3.59, 1.64, 4.18], [6.94, 7.29, 7.67], [9.98, 2.32, 12.26], [11.12, 4.01, 1.27], [5.31, 0.21, 12.78], [11.13, 1.2, 1.42], [1.02, 2.37, 10.58], [5.19, 3.8, 3.72], [6.05, 0.14, 7.64], [7.83, 11.91, 1.55], [9.96, 12.41, 12.8]]}}, "density": {"method": "The volume that VASP's r²SCAN gave after the learned potential's quench.", "known_error": "Against 31 measured amorphous metals it was 3% high on average, and its root-mean-square error in a change was 9%.", "g_per_cm3": 5.87}, "resistivity": {"method": "Calculated by the Kubo–Greenwood formula, in r²SCAN without spin, by our plane-wave PAW DFT code, at 500 eV on a shifted 3×3×3 mesh. The formula's delta function is broadened to a half-width of 0.1 eV at 1/e of its height. The conductivity is averaged over the axes. The structure is VASP's relaxed one, with no thermal motion, so the temperature enters only by the Fermi function. Spin–orbit coupling, localisation beyond the cell, and a real sample's impurities, voids and surfaces are left out.", "known_error": "It narrowly missed our bar on 93 measured amorphous metals with under 40% of Mn, Fe and Co. It was about 10% low on average, and the root-mean-square error of the logarithm was 26% (32% among films), against 53% for one constant. By a split made afterwards, the 71 that are based on transition metals give 21% against 28%, with 83% of clearly different pairs in the right order, where our bar is 85%. All ten that measure over 300 µΩ cm came out at 0.4 to 0.7 of that. Only one of the 93 held nitrogen, and none was a boride or phosphide of an early transition metal.", "at_300_k_microohm_cm": 147.0, "at_other_broadenings_microohm_cm": {"0.05 eV": 149.0, "0.2 eV": 146.0, "0.4 eV": 142.0}, "notes_on_the_results": {"cautions": ["Among the checked alloys that were calculated at 100 to 200 µΩ cm, one constant did as well as this method (22%), so a small difference from another such alloy may not be real."]}}, "density_of_states": {"method": "Our sums over the same levels, in r²SCAN without spin, by our plane-wave PAW DFT code, each broadened by exp(−x²/s²) with s = 0.15 eV, and counting both spins.", "known_error": "It wasn't checked against measurements. A measured Sommerfeld coefficient is larger than the bare one, by the electrons' coupling to vibrations and spins.", "at_the_fermi_level_per_ev_and_atom": 1.2}, "notes_on_the_results": {"caution": ["Some or all of this alloy's cells have partly unmixed, into domains about as wide as a cell. So the values can depend on the cell's size, and needn't be a uniform glass's."]}, "run_times": ["r²SCAN ground state and Kubo–Greenwood sums in our DFT code (98 atoms): 553 s on 16 vCPUs (AMD EPYC)."]}